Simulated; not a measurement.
{"formula": "TiNi12Zn3", "space_group": "P4/mmm", "property": "electric field gradients and quadrupole couplings", "method": {"name": "r²SCAN", "program": "our DFT code", "known_error": "In our tests on 74 crystals, none a known magnet or with a U, 83 quadrupole couplings lay typically 10% from the measured ones, but small ones can be far off, and in four salts with nearly degenerate d orbitals Fe's Mössbauer splittings were mostly 1.6 to 3 times too large."}, "notes": ["The gradients are for atoms at rest. Vzz is the tensor's principal value of largest size. A coupling is the size of eQVzz/h, for the isotope's tabulated quadrupole moment Q (Stone, IAEA, INDC(NDS)-0833, 2021). A site's number counts its element's sites in the structure's order.", "The gradients are those of the magnetic state, whose order, uneven filling of the orbitals or slight distortion can give a site a gradient or an asymmetry that the structure's symmetry forbids. Where it makes a site's atoms differ, the largest is given. An NQR line leaves out the hyperfine field of that order, which would split it.", "The remaining notes are on the crystal's structure and ground state.", "r²SCAN can give a metal moments that are too large, or that the real one lacks, and can choose the wrong order."], "caution": "Some of these results are doubtful; see the notes after them.", "structure": {"cell": {"a": 3.547, "c": 14.132}, "sites": [["Ti", "1a", 0, 0, 0], ["Ni", "1c", 0.5, 0.5, 0], ["Ni", "1d", 0.5, 0.5, 0.5], ["Ni", "2h", 0.5, 0.5, 0.2509], ["Ni", "4i", 0, 0.5, 0.1267], ["Ni", "4i", 0, 0.5, 0.3755], ["Zn", "1b", 0, 0, 0.5], ["Zn", "2g", 0, 0, 0.2522]], "relaxed_in": "r²SCAN", "starting_structure": "a calculated one from the Alexandria database"}, "values": {"sites": {"Ti": {"Vzz_1e21_V_per_m2": 0.03}, "Ni1": {"Vzz_1e21_V_per_m2": -4.0, "asymmetry": 0.0, "isotope": "61Ni", "quadrupole_coupling_size_MHz": 15.7, "highest_NQR_line_MHz": 7.84}, "Ni2": {"Vzz_1e21_V_per_m2": -0.72, "asymmetry": 0.0, "isotope": "61Ni", "quadrupole_coupling_size_MHz": 2.84, "highest_NQR_line_MHz": 1.42}, "Ni3": {"Vzz_1e21_V_per_m2": 0.58, "asymmetry": 0.0, "isotope": "61Ni", "quadrupole_coupling_size_MHz": 2.27, "highest_NQR_line_MHz": 1.14}, "Ni4": {"Vzz_1e21_V_per_m2": -1.12, "asymmetry": 0.38, "isotope": "61Ni", "quadrupole_coupling_size_MHz": 4.37, "highest_NQR_line_MHz": 2.24}, "Ni5": {"Vzz_1e21_V_per_m2": 0.25, "asymmetry": 0.99, "isotope": "61Ni", "quadrupole_coupling_size_MHz": 0.968, "highest_NQR_line_MHz": 0.557}, "Zn1": {"Vzz_1e21_V_per_m2": 0.04, "asymmetry": 0.0, "Vzz_axis": "along c", "isotope": "67Zn", "quadrupole_coupling_size_MHz": 0.118, "highest_NQR_line_MHz": 0.035}, "Zn2": {"Vzz_1e21_V_per_m2": 0.16, "asymmetry": 0.0, "Vzz_axis": "along c", "isotope": "67Zn", "quadrupole_coupling_size_MHz": 0.478, "highest_NQR_line_MHz": 0.143}}}, "ground_state": {"method": "r²SCAN", "program": "our DFT code", "energy_above_hull_meV_per_atom": 11, "magnetic_order": "ferromagnetic", "kind_of_order_is_decided_in_this_method": false}, "notes_on_the_results": {"notes": ["At Zn1, a coarser mesh of k-points changes the gradient by 15%.", "The gradient at Ni1, Ni2, Ni3, Ni4 and Ni5 is less sure than the known error says. In our repeats of gradients over 0.3 × 10²¹ V/m² that passed our other checks, our DFT code's and VASP's sizes differed by over a quarter at 17 of 48 sites of Ni and 12 of 44 of Ir, against 4% of all others.", "At Ti, Ni1, Ni2, Ni3, Ni4 and Ni5, a coarser mesh of k-points may change the gradient by up to a quarter, or by 0.04 × 10²¹ V/m² where it is small.", "At Ti the asymmetry comes out as 0.00, and 49Ti's coupling and highest NQR line as 0.196 and 0.042 MHz. Only Vzz is given as a value, and it shows only that the gradient is near zero, since in a metal so small a one may be mostly the k-mesh's noise.", "Where the asymmetry is near 1, Vzz's sign and axis say little.", "The remaining notes are on the crystal's structure and ground state.", "The magnetic order is undecided, since the lowest states are too close to rank with confidence."]}, "run_times": {"this_property": ["Our DFT code, r²SCAN single point with electric field gradients, 2 runs (16 atoms, spin-polarised): 38 s (484 k-points) and 50 s (1,014 k-points) on 16 vCPUs (AMD EPYC)."]}}